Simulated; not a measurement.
{"formula": "Ba3RuO7", "space_group": "P4/mbm", "property": "electronic permittivity and Born charges", "method": {"name": "HSE06 perturbation theory, with the ions held, on the structure from r²SCAN", "program": "dft", "known_error": "In our tests of HSE06 on 19 crystals without moments, the electronic permittivity was typically 2% from the measured one, and at worst 35% too low."}, "notes": ["HSE06, or a U, can also open a gap in a crystal that is really a metal, and an insulator's response then doesn't apply to it.", "The structure's stability wasn't tested in HSE06."], "caution": "Some of these results are doubtful; see the notes after them.", "structure": {"cell": {"a": 7.775, "c": 5.684}, "sites": [["Ba", "2a", 0, 0, 0], ["Ba", "4h", 0.1816, 0.6816, 0.5], ["Ru", "2d", 0, 0.5, 0], ["O", "2b", 0, 0, 0.5], ["O", "4g", 0.1685, 0.6685, 0], ["O", "8k", 0.3821, 0.8821, 0.233]], "relaxed_in": "r²SCAN", "starting_structure": "a calculated one from the Alexandria database"}, "values": {"electronic_permittivity": null, "refractive_index": null, "principal_refractive_indices": null, "birefringence": null, "reflectance_below_the_gap": null, "electronic_polarisability_Å3_per_formula_unit": null, "electronic_permittivity_tensor": null, "born_charges_e": null}, "ground_state": {"method": "r²SCAN", "program": "dft", "energy_above_hull_meV_per_atom": 136, "magnetic_order": "none"}, "notes_on_the_results": {"notes": ["The numbers that follow are only as calculated, and are too unsure to count as results. The response to a field didn't converge with the k-points of our usual mesh, and no finer one was run.", "Electronic permittivity ε∞, with the ions held: 7.80 in the plane of a and b and 7.64 along c, with a mean of 7.75. Well below the gap and above the vibrations, the mean gives a refractive index of 2.783, and the birefringence is 0.029, with the lower index for a field along c.", "Born charges in e, as means over directions: Ba1 +2.87 (principal values +2.30, +3.16 and +3.16), Ba2 +3.04 (principal values +1.93, +3.43 and +3.74), Ru +8.99, O1 −3.22, O2 −2.61 (principal values −4.46, −1.79 and −1.59), O3 −2.37 (principal values −4.24, −1.47 and −1.41).", "The crystal has no gap in r²SCAN, and a separate run found one of 0.38 eV in HSE06. In our tests on eight semiconductors of Ru or Ir, HSE06's gaps were 0.3 eV wider than measured on average, and r²SCAN's were the nearer in six.", "Where the gap without exact exchange is narrow or closed, as it is here, HSE06's electronic permittivity can be far off.", "The remaining notes are on the crystal's structure and ground state.", "The ground state's bands, in r²SCAN, touch or overlap only slightly, and that functional can close a real gap."]}, "run_times": {"this_property": ["HSE06 single point (22 atoms, 24 k-points): 39 s on 16 vCPUs (Intel Xeon).", "HSE06 DFPT permittivity and Born charges with their ground state (22 atoms, 24 k-points): 15 min on 32 vCPUs (Intel Xeon).", "Together these used 8.1 vCPU-hours."]}}